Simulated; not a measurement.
{"formula": "MgAu5", "space_group": "P-62m", "property": "Mössbauer parameters", "of": {"nucleus": "197Au"}, "method": {"name": "r²SCAN", "program": "dft", "known_error": "Those of linear gold(I) were 11 to 38% too small, and those of square-planar gold(III) up to 1.9 mm/s off, most of all where the measured one is near zero."}, "notes": ["Spin–orbit coupling is left out, which can move the gradients at and beside Au. In our tests it moved some heavy elements' by next to nothing, and Bi's in Bi₂Se₃ by over half."], "caution": "The crystal's structure or ground state is in some doubt; see the notes after the results.", "values": {"sites": {"Au1": {"isomer_shift_mm_per_s": null, "quadrupole_splitting_mm_per_s": -0.6, "Vzz_1e21_V_per_m2": -5.7, "asymmetry": 0, "Vzz_axis": "along c"}, "Au2": {"isomer_shift_mm_per_s": null, "quadrupole_splitting_mm_per_s": 0.69, "Vzz_1e21_V_per_m2": 6.43, "asymmetry": 0.26, "Vzz_axis": "along c"}}}, "structure": {"cell": {"a": 5.039, "c": 4.759}, "sites": [["Mg", "1a", 0, 0, 0], ["Au", "2c", "1/3", "2/3", 0], ["Au", "3g", 0.3285, 0, 0.5]], "relaxed_in": "r²SCAN", "starting_structure": "a calculated one from the Materials Project"}, "ground_state": {"method": "r²SCAN", "program": "dft", "energy_above_hull_meV_per_atom": 20, "magnetic_order": "none"}, "notes_on_the_results": {"notes": ["The parameters are for atoms at rest. Velocities are for the γ ray of 77.3 keV. The splitting has the sign of eQVzz, for the ground level's tabulated quadrupole moment Q of +547 mb (Stone, IAEA, INDC(NDS)-0833, 2021). A site's number counts its element's sites in the structure's order.", "At Au1 the isomer shift comes out as +1.17 mm/s.", "At Au2 the isomer shift comes out as −0.09 mm/s.", "By Löwdin's projections in the DFT code, Au1's d orbitals hold 9.80 electrons, and dxy + dx²−y² − (dxz + dyz)/2 − dz² is +0.01, with z along the axis of Vzz; Au2's d orbitals hold 9.79 electrons, and dxy + dx²−y² − (dxz + dyz)/2 − dz² is 0.00, with z along the axis of Vzz. These counts move charge from anions to cations, so they compare only between sites with like neighbours, and to about 0.03 electron. A positive imbalance makes Vzz more positive, but uneven p orbitals, which aren't counted, often outweigh it.", "The isomer shift is against a source in Pt, from the density at the nucleus by a straight line that is fitted to the measured shifts of 12 sites. It misses those by nearly a fifth of their range, so the shift isn't given as a value.", "The remaining notes are on the crystal's structure and ground state.", "Another structure of this formula, one from Alexandria in space group Cmmm, lies 16 meV per atom below the crystal."]}, "run_times": {"this_property": ["r²SCAN single point with electric field gradients (6 atoms, 4,352 k-points): 70 s on 4 vCPUs (Intel Xeon).", "r²SCAN single point with electric field gradients on a coarser k-mesh as a check (6 atoms, 2,366 k-points): 57 s on 4 vCPUs (Intel Xeon).", "r²SCAN single point (6 atoms, 1,100 k-points): 33 s on 4 vCPUs (Intel Xeon).", "Together these used 11 vCPU-minutes."]}}